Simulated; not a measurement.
{"formula": "Cs2RbK3Br6", "space_group": "C2/m", "property": "orbital make-up of the electronic states", "method": {"name": "r²SCAN+rVV10, with Löwdin's projections of the states", "program": "our DFT code", "known_error": "In our tests on 61 crystals, our DFT code and VASP agreed within 0.05 eV on a centre and 1 point on a share nine times in ten, but another choice of orbitals often changes a share by 10 to 60% of itself, and typically moves a centre by 0.1 eV, or by 0.3 for an early metal's d and 0.7 for a metal's p."}, "notes": ["Our DFT code projects the states on free atoms' orbitals, made orthogonal by Löwdin's method, and our own script averages over energy, so counts and shares are approximate.", "A shell's centre is the mean energy of the middle 80% of its filled states, over all its element's atoms, and its marks are the means around their 10% and 90% points. Its count includes its share of the bonds, so a formally empty shell has one too.", "Energies are from the valence-band top, and states are counted down to −17 eV. A shell may have gaps between its marks, so its centre is a mean and needn't be a level. Weight in a distant band can pull a mark far out, and the centre too.", "The shares of the highest filled and the lowest empty state are means over any states that are degenerate with them. Those within 0.3 eV can differ, since a flatter band nearby can outweigh that state.", "The empty d shell of Cs isn't projected on, so the other atoms' shares take in part of that weight.", "These states are calculated without spin–orbit coupling, which would split Br 4p, Cs 5p and Rb 4p.", "The remaining notes are on the crystal's structure and ground state.", "The gap of a halide in r²SCAN+rVV10 is typically 25 to 35% too narrow, by our tests."], "caution": "Some of these results are doubtful; see the notes after them.", "structure": {"cell": {"a": 21.093, "b": 4.79, "c": 9.708, "beta": 104.15}, "sites": [["Cs", "4i", 0.3334, 0, 0.6654], ["Rb", "2a", 0, 0, 0], ["K", "2c", 0, 0, 0.5], ["K", "4i", 0.333, 0, 0.1633], ["Br", "4i", 0.1598, 0, 0.6019], ["Br", "4i", 0.1692, 0, 0.0672], ["Br", "4i", 0.4939, 0, 0.254]], "relaxed_in": "r²SCAN+rVV10", "starting_structure": "a calculated one from the Alexandria database"}, "values": {"filled_shells": {"Cs 5p": {"electrons_per_atom": 6.0, "centre_eV": -6.31, "lower_mark_eV": -6.4, "upper_mark_eV": -6.2}, "Rb 4p": {"electrons_per_atom": 6.0, "centre_eV": -8.89, "lower_mark_eV": -8.9, "upper_mark_eV": -8.8}, "K 3p": {"electrons_per_atom": 6.0, "centre_eV": -11.44, "lower_mark_eV": -11.6, "upper_mark_eV": -11.3}, "Br 4p": {"electrons_per_atom": 5.8, "centre_eV": -0.41, "lower_mark_eV": -0.8, "upper_mark_eV": -0.1}}, "shares_within_0.3_eV_of_the_valence_band_top_percent": {"Br 4p": 97, "the rest": 3}, "shares_within_0.3_eV_of_the_conduction_band_bottom_percent": {"Br 4p": 2, "the rest": 98}, "shares_of_the_highest_filled_state_percent": {"Br 4p": 98, "the rest": 2}, "shares_of_the_lowest_empty_state_percent": {"the rest": 100}}, "ground_state": {"method": "r²SCAN+rVV10", "program": "our DFT code", "energy_above_hull_meV_per_atom": 25, "magnetic_order": "none"}, "notes_on_the_results": {"notes": ["The highest energy at which Cs 5p holds most of the states is −6.19 eV, and the next band begins 5.10 eV above that. The highest energy at which Rb 4p holds most of the states is −8.79 eV, and the next band begins 2.30 eV above that. The highest energy at which K 3p holds most of the states is −11.29 eV, and the next band begins 2.35 eV above that.", "The rest of the states lies in shells that aren't named, such as most elements' outer s, or in no orbital, as between the atoms. At the conduction-band bottom it is so large that the named shells are a poor description. Most metals' empty p shells aren't projected on, so their neighbours' counts and shares take in part of that weight."]}, "run_times": {"this_property": ["Our DFT code, r²SCAN+rVV10 single point with density of states (12 atoms, 108 k-points, 864-point k-mesh for the density of states): 66 s on 16 vCPUs (Intel Xeon)."]}}